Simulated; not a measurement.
{"material": "amorphous SiO₂/largely crystalline HfO₂ with an oxide layer of 75% Te and 25% Ga", "family": "dipole layers between amorphous silica and largely crystalline hafnia", "design": {"dopant": "Ga", "codopant": "Te", "share": 75}, "added_cations_1e14_per_cm2": {"Ga": 1.81, "Te": 5.44}, "method": "Learned potentials made this structure. NEP89 quenched the two films, and PET-MAD relaxed them, and then, with every mass set to 25 u, melted the middle of the stack at 5000 K, held it at 3200 K for 4.5 ps, cooled it to 1400 K in 9 ps and then to 100 K, and relaxed it. r²SCAN at 500 eV (PAW, Γ point, dipole correction) then relaxed it for up to 12 steps, towards 0.12 eV/Å. Atoms tagged 0 stayed where the potentials put them, and those tagged 2 moved as one body. The undoped stacks' and crystalline oxides' values were calculated beforehand in the DFT code, with the same PAW files. A threshold shift is the vacuum step of a blank, which is the same stack with a layer of HfO₂, less this stack's.", "check_against_measurements": "This method missed its check: for six elements, differences between mean shifts were 0.32 V off, where 0.25 was allowed and predicting no change gives 0.44. That supports a large change's direction, and not its size. The other quantities are unchecked. No measured shift was compared for Ga. No measured shift was compared for Te.", "limits": "There is no silicon channel, gate metal or fixed charge, and the layer was put at the interface by hand. The potentials have no explicit long-range electrostatics. PET-MAD's energies favour large dipoles more than r²SCAN's do, so it probably exaggerates differences between layers. The slab's free faces can set its gap. The melt's height is fixed by an assumed volume for each oxide, which the added thickness mostly repeats.", "note": "This is one small glass. Its step scatters from glass to glass by 0.6 to 1.2 V, depending on the layer, so only the mean of many is a prediction. A state's shares are as the DFT code divides it among the atoms, and another division would give other shares.", "zero_of_the_shifts": "The blank only adds HfO₂ to HfO₂, which should shift nothing, yet its vacuum step lies 0.26 ± 0.05 V from that of the stack with no layer, for an unknown cause. So the zero of these shifts is unsure by about that much, and those from the blank were mostly more negative than the measured ones.", "threshold_shift_of_all_cells_V": {"mean": -0.64, "standard_error": 0.068, "cells": 127, "mean_from_the_stack_with_no_layer": -0.374}, "r2SCAN": {"vacuum_step_hafnia_less_silica_eV": 0.897, "slab_gap_eV": 2.538, "highest_filled_state_shares": {"O": 0.77, "Si": 0.0, "Hf": 0.04, "Ga": 0.0, "Te": 0.18}, "lowest_empty_state_shares": {"O": 0.51, "Si": 0.03, "Hf": 0.0, "Ga": 0.0, "Te": 0.45}, "threshold_shift_V": -2.523, "largest_force_left_eV_per_angstrom": 0.115, "dopants": {"Ga": {"effective_coordination_number": 3.91, "oxygen_bond_angstrom": 1.833, "share_of_its_oxygens_on_Si": 0.12, "share_of_its_oxygens_on_Hf": 0.5}, "Te": {"effective_coordination_number": 3.25, "oxygen_bond_angstrom": 1.911, "share_of_its_oxygens_on_Si": 0.21, "share_of_its_oxygens_on_Hf": 0.58}}, "Si_O_Si_bridges": 45, "oxygens_on_one_Si": 6, "O_O_bonds": 0}, "structure_from_the_learned_potentials": {"cell_angstrom": [10.5, 10.5, 30.0], "elements": "O Si O O O O O O O O O O O Si Si Si O O Si Si O O O O Si Si O Si Si O Si O Si O O O O Si O Si Si O O O Si O O O O O Si O O O O O O O Si O Si O Si O O Si Si Si Si O O O O Hf O O O Hf O O O Hf O O Hf O O Hf Hf O O Hf O O O O Hf O O O O Hf Hf O Hf O Hf Hf O Hf O O O Hf O O Hf O O Hf O O O Hf Hf O Hf O O O O Hf Hf O O Hf O O O O O Hf O O O Ga O O O O O Te O Te O Ga O O O Te Te O Te O O Te O", "tags": "10011000111011110011001000001110011011000111110101101001111000011100110012112122211122112221111112212122222121121222112122112111221221122111222111111111111111111111111", "positions_angstrom": [[7.594, 8.997, 12.422], [8.002, 7.991, 6.178], [7.133, 3.147, 7.548], [7.89, 6.636, 9.689], [1.02, 5.892, 10.74], [8.863, 3.274, 5.641], [6.727, 7.056, 5.791], [1.797, 2.548, 8.627], [9.561, 7.418, 12.047], [5.478, 6.425, 18.636], [3.258, 7.01, 10.902], [3.029, 1.208, 6.713], [10.0, 10.067, 12.051], [6.429, 10.026, 11.993], [9.74, 3.347, 11.992], [4.079, 8.949, 13.876], [7.755, 9.486, 5.516], [6.931, 1.698, 5.292], [4.793, 4.492, 11.42], [2.717, 8.468, 11.337], [6.109, 5.636, 7.924], [7.339, 0.576, 7.652], [10.448, 3.019, 10.567], [2.779, 5.827, 8.529], [5.842, 5.8, 6.336], [6.678, 1.872, 8.419], [9.803, 2.257, 8.096], [6.895, 0.259, 6.093], [4.905, 9.213, 9.61], [2.773, 8.698, 12.926], [0.197, 6.242, 12.112], [10.271, 7.116, 8.309], [10.006, 3.238, 6.778], [1.259, 8.713, 10.718], [5.435, 3.019, 11.55], [5.298, 10.439, 6.095], [5.808, 5.357, 10.496], [6.901, 2.35, 11.438], [10.113, 4.796, 7.224], [2.876, 5.554, 6.929], [8.895, 7.682, 8.967], [7.213, 2.025, 9.902], [8.128, 3.225, 11.981], [6.145, 9.948, 10.384], [9.165, 8.842, 12.768], [10.395, 2.403, 13.135], [8.03, 8.326, 7.762], [3.308, 4.454, 10.76], [1.516, 6.285, 6.344], [0.657, 5.01, 15.582], [0.025, 9.732, 10.541], [4.183, 9.732, 8.261], [6.889, 1.021, 12.334], [0.881, 2.665, 6.129], [4.234, 6.1, 6.206], [9.306, 8.97, 9.842], [5.177, 9.669, 12.921], [3.719, 9.496, 10.661], [2.542, 5.765, 10.146], [3.01, 3.944, 6.736], [10.464, 6.344, 6.885], [6.355, 4.455, 5.521], [4.367, 0.51, 7.299], [9.921, 4.874, 12.435], [0.475, 0.573, 9.797], [6.311, 6.359, 9.34], [2.219, 2.569, 7.048], [7.271, 3.165, 5.936], [0.375, 2.108, 9.297], [5.426, 7.709, 9.364], [9.401, 7.14, 5.879], [5.075, 1.674, 8.201], [7.477, 9.999, 20.348], [9.157, 9.931, 24.28], [5.164, 9.232, 17.914], [9.336, 7.608, 19.018], [5.656, 8.467, 22.887], [9.276, 6.137, 20.324], [2.157, 0.69, 22.7], [2.158, 3.215, 22.889], [7.407, 0.724, 24.656], [9.108, 0.638, 20.572], [3.883, 9.869, 20.46], [10.387, 5.161, 18.626], [7.406, 7.349, 23.177], [3.905, 5.975, 24.648], [7.442, 7.001, 21.085], [3.953, 2.892, 19.179], [2.157, 9.932, 24.282], [3.908, 8.783, 24.708], [9.155, 0.684, 22.698], [5.71, 0.353, 20.611], [7.31, 1.948, 21.022], [8.452, 1.1, 14.916], [3.46, 6.906, 17.158], [7.746, 4.816, 19.785], [7.121, 3.037, 19.183], [3.907, 0.725, 24.652], [2.157, 8.465, 22.89], [2.082, 1.928, 19.267], [5.658, 5.941, 22.695], [1.967, 5.914, 20.644], [3.907, 2.1, 23.181], [9.157, 3.21, 22.892], [5.657, 4.684, 24.277], [7.404, 3.534, 24.707], [3.905, 7.351, 23.179], [1.546, 5.528, 17.46], [7.406, 8.783, 24.704], [4.214, 0.072, 16.826], [3.879, 1.865, 21.045], [0.408, 3.532, 24.707], [5.573, 1.52, 18.991], [5.658, 9.933, 24.28], [9.158, 8.462, 22.889], [0.404, 5.973, 24.657], [0.429, 3.23, 19.353], [3.926, 6.664, 21.027], [9.16, 5.934, 22.696], [2.132, 0.502, 20.609], [2.151, 5.939, 22.698], [3.907, 3.534, 24.707], [0.352, 10.0, 19.985], [0.292, 8.682, 18.378], [0.406, 7.345, 23.182], [0.428, 7.159, 21.143], [5.864, 5.847, 20.547], [5.38, 3.866, 17.762], [0.407, 8.781, 24.708], [7.406, 5.976, 24.648], [0.662, 7.382, 16.522], [2.156, 4.683, 24.28], [7.406, 2.097, 23.182], [5.376, 3.938, 20.25], [3.244, 4.644, 16.402], [0.407, 2.097, 23.181], [5.657, 3.217, 22.886], [0.409, 1.787, 21.127], [1.705, 7.119, 18.94], [0.452, 4.542, 20.905], [5.659, 0.691, 22.7], [9.157, 4.682, 24.281], [0.405, 0.722, 24.652], [1.079, 3.381, 17.365], [1.004, 6.66, 13.47], [9.632, 10.356, 15.529], [4.775, 7.538, 14.36], [3.57, 1.903, 17.203], [9.148, 2.217, 19.279], [0.804, 0.552, 15.055], [3.601, 9.853, 15.082], [10.274, 6.534, 15.063], [7.094, 5.802, 14.587], [4.956, 5.561, 16.927], [4.806, 5.158, 12.906], [2.426, 2.962, 16.242], [2.476, 2.603, 14.431], [9.464, 8.884, 14.338], [2.542, 9.539, 17.981], [6.104, 6.568, 13.302], [3.754, 8.179, 18.767], [7.715, 2.612, 17.228], [1.449, 1.343, 13.524], [9.804, 9.879, 17.206], [2.653, 4.58, 19.187], [7.041, 2.153, 15.569], [5.92, 0.71, 15.97]]}, "structure_after_r2SCAN": {"cell_angstrom": [10.5, 10.5, 30.0], "elements": "O Si O O O O O O O O O O O Si Si Si O O Si Si O O O O Si Si O Si Si O Si O Si O O O O Si O Si Si O O O Si O O O O O Si O O O O O O O Si O Si O Si O O Si Si Si Si O O O O Hf O O O Hf O O O Hf O O Hf O O Hf Hf O O Hf O O O O Hf O O O O Hf Hf O Hf O Hf Hf O Hf O O O Hf O O Hf O O Hf O O O Hf Hf O Hf O O O O Hf Hf O O Hf O O O O O Hf O O O Ga O O O O O Te O Te O Ga O O O Te Te O Te O O Te O", "tags": "10011000111011110011001000001110011011000111110101101001111000011100110012112122211122112221111112212122222121121222112122112111221221122111222111111111111111111111111", "positions_angstrom": [[7.663, 8.9, 12.422], [8.002, 7.991, 6.178], [7.133, 3.147, 7.548], [7.888, 6.637, 9.677], [1.065, 5.798, 10.781], [8.863, 3.274, 5.641], [6.727, 7.056, 5.791], [1.797, 2.548, 8.627], [9.674, 7.34, 12.038], [5.574, 5.773, 18.73], [3.281, 6.974, 10.884], [3.029, 1.208, 6.713], [10.029, 9.981, 12.084], [6.45, 9.885, 12.031], [9.767, 3.226, 12.041], [4.094, 8.752, 13.909], [7.755, 9.486, 5.516], [6.931, 1.698, 5.292], [4.83, 4.427, 11.396], [2.73, 8.421, 11.34], [6.109, 5.636, 7.924], [7.339, 0.576, 7.652], [10.457, 2.948, 10.589], [2.779, 5.827, 8.529], [5.842, 5.8, 6.336], [6.678, 1.872, 8.419], [9.803, 2.257, 8.096], [6.895, 0.259, 6.093], [4.905, 9.182, 9.615], [2.781, 8.584, 12.934], [0.232, 6.108, 12.165], [10.271, 7.116, 8.309], [10.006, 3.238, 6.778], [1.287, 8.688, 10.693], [5.46, 2.952, 11.51], [5.298, 10.439, 6.095], [5.839, 5.319, 10.485], [6.904, 2.235, 11.459], [10.113, 4.796, 7.224], [2.876, 5.554, 6.929], [8.895, 7.682, 8.967], [7.218, 1.957, 9.902], [8.162, 3.041, 12.023], [6.165, 9.844, 10.41], [9.229, 8.72, 12.812], [10.496, 2.339, 13.177], [8.03, 8.326, 7.762], [3.363, 4.402, 10.702], [1.516, 6.285, 6.344], [0.683, 4.56, 15.614], [0.039, 9.694, 10.563], [4.183, 9.732, 8.261], [6.819, 0.91, 12.352], [0.881, 2.665, 6.129], [4.234, 6.1, 6.206], [9.315, 8.959, 9.839], [5.208, 9.454, 12.943], [3.725, 9.463, 10.668], [2.568, 5.718, 10.154], [3.01, 3.944, 6.736], [10.464, 6.344, 6.885], [6.355, 4.455, 5.521], [4.367, 0.51, 7.299], [9.867, 4.779, 12.41], [0.472, 0.533, 9.786], [6.312, 6.346, 9.348], [2.219, 2.569, 7.048], [7.271, 3.165, 5.936], [0.377, 2.074, 9.305], [5.397, 7.675, 9.323], [9.401, 7.14, 5.879], [5.075, 1.674, 8.201], [7.586, 9.402, 20.439], [9.273, 9.275, 24.397], [5.286, 8.581, 17.907], [9.45, 7.043, 19.088], [5.772, 7.812, 23.004], [9.374, 5.561, 20.412], [2.273, 0.034, 22.817], [2.273, 2.56, 23.005], [7.523, 0.069, 24.773], [9.225, 0.021, 20.694], [3.997, 9.302, 20.516], [10.493, 4.591, 18.714], [7.522, 6.693, 23.293], [4.021, 5.319, 24.764], [7.552, 6.371, 21.178], [4.055, 2.311, 19.293], [2.273, 9.277, 24.398], [4.024, 8.127, 24.824], [9.271, 0.029, 22.814], [5.822, -0.247, 20.726], [7.417, 1.325, 21.126], [8.476, 0.715, 14.972], [3.578, 6.33, 17.237], [7.871, 4.202, 19.87], [7.246, 2.422, 19.317], [4.023, 0.069, 24.768], [2.273, 7.81, 23.006], [2.192, 1.34, 19.364], [5.773, 5.286, 22.812], [2.08, 5.326, 20.752], [4.022, 1.444, 23.298], [9.272, 2.555, 23.008], [5.773, 4.028, 24.394], [7.52, 2.879, 24.823], [4.021, 6.695, 23.295], [1.623, 4.968, 17.556], [7.522, 8.127, 24.82], [4.334, -0.45, 16.968], [3.979, 1.275, 21.148], [0.524, 2.876, 24.823], [5.65, 0.903, 19.069], [5.774, 9.278, 24.397], [9.274, 7.806, 23.005], [0.52, 5.317, 24.773], [0.543, 2.63, 19.454], [4.042, 6.034, 21.128], [9.276, 5.279, 22.812], [2.258, -0.079, 20.732], [2.267, 5.283, 22.814], [4.023, 2.878, 24.823], [0.478, 9.411, 20.073], [0.397, 8.13, 18.466], [0.522, 6.69, 23.298], [0.536, 6.542, 21.24], [5.961, 5.224, 20.667], [5.474, 3.251, 17.838], [0.523, 8.126, 24.825], [7.522, 5.32, 24.765], [0.822, 6.904, 16.597], [2.272, 4.027, 24.396], [7.522, 1.442, 23.299], [5.505, 3.316, 20.352], [3.326, 4.088, 16.498], [0.523, 1.441, 23.297], [5.772, 2.561, 23.003], [0.527, 1.172, 21.23], [1.811, 6.554, 19.02], [0.58, 3.928, 20.984], [5.775, 0.035, 22.816], [9.273, 4.027, 24.397], [0.52, 0.067, 24.769], [1.161, 2.842, 17.429], [1.047, 6.384, 13.549], [9.674, 10.019, 15.667], [4.765, 7.327, 14.363], [3.664, 1.366, 17.294], [9.267, 1.612, 19.403], [0.763, 0.395, 15.132], [3.63, 9.599, 15.154], [10.376, 6.135, 15.171], [7.048, 5.561, 14.643], [5.06, 4.955, 17.036], [4.823, 5.064, 12.882], [2.518, 2.406, 16.333], [2.586, 2.236, 14.477], [9.54, 8.647, 14.364], [2.689, 8.963, 18.027], [6.142, 6.412, 13.365], [3.885, 7.588, 18.791], [7.853, 2.002, 17.358], [1.429, 1.107, 13.589], [9.955, 9.368, 17.268], [2.761, 4.005, 19.265], [7.062, 1.678, 15.736], [6.052, 0.158, 16.085]]}, "run_times": ["melt and quench of 2 cells with the learned potential PET-MAD, 64 runs (167 atoms): 2,304 to 5,700 s each on 4 vCPUs (AMD EPYC, Intel Xeon).", "r²SCAN relaxation, 128 runs (167 atoms): 124 to 1,288 s each on 16 vCPUs (AMD EPYC, Intel Xeon).", "HSE06 single point, 3 runs (167 atoms): 437 to 602 s each on 16 vCPUs (AMD EPYC)."]}